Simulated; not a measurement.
{"formula": "Y6IrBr10", "space_group": "P-1", "property": "band gap", "method": {"name": "HSE06, without phonons or spin–orbit coupling", "program": "dft", "known_error": "We have no test on such magnets, and in our tests on 44 magnetic insulators of 3d metals HSE06 missed the measured gap by 0.7 eV on average."}, "notes": ["The least direct gap is taken within one spin.", "In our tests on eight semiconductors of Ru or Ir, HSE06's gaps were 0.3 eV wider than measured on average, and r²SCAN's were the nearer in six.", "HSE06's band edges were sought on its k-mesh, at points where the ground state's bands lie at or near their edges, and where its own levels pointed to a narrower gap. So a place that symmetry doesn't fix is usually taken from those bands, and is only rough.", "HSE06 with spin–orbit coupling isn't set up here for magnets.", "Spin–orbit coupling, which is left out, may change this gap.", "Coordinates of k are in the reciprocal axes of the conventional cell.", "The remaining notes are on the crystal's structure and ground state.", "The ground state's two gaps alone don't show whether spin–orbit coupling has inverted the bands.", "r²SCAN+rVV10 can choose the wrong magnetic order, or give one to a crystal that really has none."], "values": {"band_gap_eV": 0.48, "gap_type": "indirect", "valence_top_at": "zone-boundary point k = (0.5, 0, 0)", "conduction_bottom_at": "zone-boundary point k = (0, 0.5, 0)", "least_direct_gap_eV": 0.58, "least_direct_gap_at": "near k = (0.31, −0.14, 0)", "band_gap_with_spin_orbit_eV": null}, "structure": {"cell": {"a": 7.25, "b": 9.001, "c": 9.109, "alpha": 108.83, "beta": 97.27, "gamma": 106.09}, "sites": [["Y", "2i", 0.026, 0.7004, 0.9074], ["Y", "2i", 0.1253, 0.0447, 0.7457], ["Y", "2i", 0.3747, 0.1433, 0.1844], ["Ir", "1a", 0, 0, 0], ["Br", "2i", 0.0901, 0.3728, 0.8216], ["Br", "2i", 0.1998, 0.7304, 0.6399], ["Br", "2i", 0.2663, 0.0885, 0.4649], ["Br", "2i", 0.3665, 0.4684, 0.279], ["Br", "2i", 0.4483, 0.8169, 0.0877]], "relaxed_in": "r²SCAN+rVV10", "starting_structure": "a guess, made by putting other elements into another crystal's structure, and relaxing or resizing it with learned potentials"}, "ground_state": {"method": "r²SCAN+rVV10", "program": "dft", "energy_above_hull_meV_per_atom": 0, "band_gap_eV": 0.13, "band_gap_with_spin_orbit_eV": 0.08, "magnetic_order": "ferromagnetic", "kind_of_order_is_decided_in_this_method": false}, "notes_on_the_results": {"notes": ["Both edges belong to the minority spin."]}, "run_times": {"this_property": ["HSE06 single point with band energies, 2 runs (17 atoms, 18 k-points, spin-polarised): 71 s (bands at 11 k-points) and 89 s (bands at 14 k-points) on 32 vCPUs (Intel Xeon).", "PBEsol+U single point (17 atoms, 8 k-points, spin-polarised): 18 s on 4 vCPUs (Intel Xeon).", "HSE06 single point (17 atoms, 18 k-points, spin-polarised): 46 s on 32 vCPUs (Intel Xeon).", "Together these used 1.9 vCPU-hours."]}}